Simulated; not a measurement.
{"material": "amorphous Sn₄₆In₂₄Ge₂₂Al₈ oxide", "nominal_atomic_percent": {"Al": 2.82, "Ge": 7.75, "In": 8.45, "O": 64.79, "Sn": 16.2}, "how_its_cells_were_made": "The learned potential PET-MAD-S 1.6 cooled 6 melts of about 100 atoms (starting temperature 3500 to 3900 K) at 76 to 86 K/ps, with its pressure corrected to DFT's, to 45% of their starting temperature, and then to 300 K in a few ps. VASP, in r²SCAN+rVV10 without spin, then relaxed each glass's atoms and volume at 0 K. Springs kept the hot anions from pairing. So fast a quench leaves more disorder than a real glass has, and the composition may really crystallise or unmix.", "cell": "Number 6 of 6. One cell's values scatter about the glass's.", "atoms_in_the_cell": {"Al": 3, "Ge": 7, "In": 9, "O": 64, "Sn": 16}, "structure": {"method": "A learned potential's quench, last relaxed in r²SCAN+rVV10 by our DFT code.", "cubic_cell_side_angstrom": 10.763, "positions_angstrom": {"Al": [[2.43, 0.79, 9.89], [10.76, 2.0, 3.5], [4.73, 6.76, 4.19]], "Ge": [[10.27, 1.84, 6.63], [2.3, 5.2, 0.28], [4.35, 4.26, 5.42], [7.11, 5.64, 7.4], [5.79, 3.43, 3.18], [2.27, 10.61, 2.45], [5.38, 0.19, 0.44]], "In": [[3.56, 5.95, 7.73], [0.51, 9.9, 5.14], [6.75, 1.68, 5.76], [1.01, 4.64, 5.46], [9.51, 7.02, 5.14], [9.69, 8.16, 0.23], [3.1, 1.5, 4.93], [6.34, 8.04, 9.31], [9.86, 9.19, 8.02]], "O": [[10.67, 0.18, 6.89], [4.35, 8.19, 10.02], [1.69, 5.07, 1.99], [7.76, 7.14, 6.6], [3.9, 6.01, 5.63], [5.1, 2.63, 4.88], [5.79, 1.72, 1.1], [8.04, 5.01, 8.75], [0.9, 1.7, 10.13], [8.74, 2.27, 5.84], [0.59, 2.32, 5.32], [1.28, 9.25, 3.13], [6.33, 10.61, 5.02], [8.29, 5.81, 3.69], [6.59, 10.23, 10.13], [2.48, 10.12, 8.84], [0.54, 4.61, 10.48], [6.38, 4.27, 1.56], [4.35, 0.92, 6.76], [6.38, 6.75, 0.28], [9.48, 0.08, 9.38], [8.43, 8.17, 9.3], [4.01, 5.44, 0.87], [1.63, 1.3, 3.22], [5.35, 5.0, 4.02], [6.58, 1.89, 7.87], [5.54, 9.2, 7.59], [4.27, 0.96, 9.96], [10.25, 2.43, 1.73], [2.33, 10.7, 0.75], [6.97, 4.46, 6.11], [5.84, 7.34, 2.76], [4.5, 3.98, 7.19], [3.46, 7.29, 3.07], [4.83, 9.54, 1.41], [2.87, 7.94, 7.59], [5.56, 3.56, 9.71], [9.93, 0.4, 3.91], [1.74, 4.71, 7.45], [5.67, 6.34, 8.11], [2.78, 3.61, 4.94], [8.03, 10.22, 7.24], [8.35, 8.16, 1.82], [5.26, 8.34, 4.94], [2.48, 6.15, 9.53], [6.98, 10.59, 2.43], [10.29, 2.84, 8.03], [8.26, 2.17, 10.27], [8.38, 8.78, 4.56], [10.3, 3.84, 3.62], [7.36, 2.85, 3.73], [4.18, 3.04, 2.58], [9.86, 10.22, 1.23], [10.61, 8.33, 6.3], [0.73, 6.49, 4.37], [2.46, 10.33, 5.64], [2.83, 3.55, 10.5], [8.68, 5.06, 0.84], [3.81, 0.05, 3.39], [9.77, 5.11, 6.01], [2.61, 2.04, 8.42], [0.37, 8.43, 9.55], [10.55, 6.74, 1.63], [2.36, 7.67, 0.85]], "Sn": [[1.5, 7.17, 2.66], [1.2, 3.42, 8.91], [3.62, 9.78, 7.17], [7.66, 0.59, 8.89], [6.9, 8.97, 6.09], [8.73, 9.88, 2.88], [2.33, 8.21, 9.59], [7.44, 6.37, 1.96], [4.48, 7.4, 1.11], [10.48, 4.59, 1.65], [5.48, 9.7, 3.39], [4.6, 2.28, 8.27], [4.58, 3.4, 0.7], [8.53, 4.12, 4.81], [9.98, 1.18, 0.21], [7.45, 4.03, 10.35]]}}, "density": {"method": "The volume that VASP's r²SCAN+rVV10 gave after the learned potential's quench.", "known_error": "It was 4% from the measured density (root mean square) in 45 oxide glasses and dense films.", "g_per_cm3": 6.05}, "thermal_conductivity": {"method": "Calculated by the harmonic theory of Allen and Feldman, in r²SCAN+rVV10 without spin, by our plane-wave PAW DFT code. That relaxed the cell's atoms again at its volume, to 0.003 eV/Å, and found its force constants by perturbation theory, at 500 eV and Γ. They were interpolated to 4×4×4 wavevectors, with the long-ranged forces of the Born charges. A mode's diffusivity sums its couplings to the others by the heat flux, and we gave that sum's delta function a Gaussian's standard deviation of 1.1 meV, which is four spacings of the lower half of the modes. The modes have Bose–Einstein statistics, and the structure is frozen at every temperature. Anharmonicity, the long free paths of sound waves, any electrons' heat and a film's interfaces are left out.", "known_error": "It usually reads low, and it failed its check on films. For about 55 bulk oxide glasses at room temperature, it gave a median 0.8 of the measured value, and 0.65 to 1.1 for eight in ten. About a quarter of those were measured as diffusivities, which we multiplied by our own heat capacities. For 19 oxide and nitride films the median was 0.8 too, but that range was 0.5 to 1.6, and it predicted the changes between one laboratory's films no better than assuming none. In–Zn and In–Ga–Zn oxides read 0.45 to 0.75, and no oxide of Hf or Zr could be checked. Other temperatures are nearly unchecked, and the cold values can be much lower still, as Si₃N₄'s was at 100 K.", "at_300_k_w_per_m_k": 0.761, "along_x_y_and_z_at_300_k_w_per_m_k": [0.747, 0.73, 0.805], "by_temperature_w_per_m_k": {"100 K": 0.404, "150 K": 0.542, "200 K": 0.64, "250 K": 0.71, "300 K": 0.761, "400 K": 0.824, "500 K": 0.86, "600 K": 0.881}}, "dielectric_response": {"method": "Perturbation theory in r²SCAN+rVV10 by our DFT code, on a shifted 2×2×2 mesh, with the ions' part from the harmonic modes at Γ. One soft mode can dominate that part in a cell.", "known_error": "These weren't themselves checked against measurements. In 356 oxide cells both constants were a median 2% above those of a method in VASP, whose static constant erred by about 25% against measured oxides. That one was 1.6 to 1.8 times too high for five of nine films with much La or Zr, and only 0.4 to 0.6 of the four highest measured constants, those of Nb₂O₅, SrTa₂O₆, LaLuO₃ and a bismuth borate.", "electronic_dielectric_constant": 3.97, "static_dielectric_constant": 13.3, "mean_born_charges_e": {"Al": 3.05, "Ge": 3.54, "In": 3.39, "O": -2.02, "Sn": 4.04}}, "run_times": ["r²SCAN+rVV10 relaxation, perturbation theory with a field and Allen–Feldman sums in our DFT code (99 atoms): 621 s on 16 vCPUs (AMD EPYC)."]}